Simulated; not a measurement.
{"formula": "Ag3InGa8Se14", "space_group": "Cm", "property": "relaxed structure and formation energy", "method": {"name": "r²SCAN+rVV10", "program": "dft"}, "notes": ["A learned potential took the relaxation's first steps, and DFT finished it. No distortion of lower symmetry was looked for, except any that an order of spins or orbitals brings, so the crystal may be unstable against one.", "The hull is built from a list of measured and predicted phases of these elements, in the same method. Most of those were relaxed by a learned potential and then loosely by DFT, which in a few left the potential's cell as it was.", "In our tests the cohesive energies of 22 transition metals missed by 0.4 eV per atom on average, and a compound carries its elements' errors in proportion.", "A label such as Ag1 counts that element's sites, in the structure's order.", "The formation energy is relative to fcc Ag, fcc In, α-Ga and trigonal Se.", "Our list of phases has no other structure of this formula, so none was compared.", "r²SCAN+rVV10 puts Cu's and Ag's filled d levels too high, so such a compound's gap is typically 0.6 to 1.1 eV too narrow, and can close."], "values": {"formation_energy_eV_per_atom": -0.608, "energy_above_hull_meV_per_atom": 5, "cohesive_energy_eV_per_atom": 3.46, "band_gap_eV": 1.95, "gap_is_direct": false, "least_direct_gap_eV": 2.06, "density_g_per_cm3": 5.36, "volume_Å3_per_atom": 25.02, "magnetic_order": "none", "dimensions_of_bonding": 3, "is_polar": true, "nearest_neighbours_Å": {"Ga–Se": 2.37, "Ag–Se": 2.58, "In–Se": 3.37}, "neighbours": {"Ag1": "4 Se (2 at 2.65, 1 at 2.66 and 1 at 2.71 Å) [AgSe₄, with angles of 98, 104, 115 and 118°]", "Ag2 and Ag3": "4 Se at 2.58 to 2.68 Å [AgSe₄ tetrahedron, angles 100 to 121°]", "In": "8 Se at 3.37 to 3.67 Å", "Ga1, Ga2, Ga3 and Ga4": "4 Se at 2.37 to 2.49 Å [GaSe₄ tetrahedron, angles 101 to 127°]", "Se1 and Se4": "2 Ga at 2.38 to 2.39 Å and 2 Ag at 2.60 to 2.71 Å", "Se2, Se3, Se5, Se6 and Se8": "2 Ga at 2.37 to 2.40 Å, 1 Ag at 2.58 to 2.66 Å and 1 In at 3.37 to 3.67 Å", "Se7 and Se9": "3 Ga at 2.43 to 2.49 Å"}, "shortest_distances_of_other_pairs_Å": {"Ag–Ga": 3.73, "Ga–Ga": 3.81, "Ag–Ag": 3.98}, "lowest_mixture_of_other_formulas": [{"formula": "Ga2Se3", "space_group": "Cc", "share_of_atoms": 0.577, "formation_energy_eV_per_atom": -0.694, "structure_is_from": "the Materials Project"}, {"formula": "InGaSe3", "space_group": "P6_1", "share_of_atoms": 0.192, "formation_energy_eV_per_atom": -0.694, "structure_is_from": "the Materials Project"}, {"formula": "AgGaSe2", "space_group": "I-42d", "share_of_atoms": 0.154, "formation_energy_eV_per_atom": -0.515, "structure_is_from": "the Materials Project"}, {"formula": "Ag", "share_of_atoms": 0.077}], "energy_above_that_mixture_meV_per_atom": 5}, "structure": {"cell": {"a": 12.87, "b": 11.66, "c": 9.647, "beta": 115.99}, "sites": [["Ag", "2a", 0, 0, 0], ["Ag", "2a", 0.2051, 0, 0.7884], ["Ag", "2a", 0.4215, 0, 0.5436], ["In", "2a", 0.5525, 0, 0.0316], ["Ga", "4b", 0.109, 0.1666, 0.3664], ["Ga", "4b", 0.2011, 0.3305, 0.7697], ["Ga", "4b", 0.3039, 0.1651, 0.1619], ["Ga", "4b", 0.4055, 0.3293, 0.5651], ["Se", "2a", 0.2037, 0, 0.5094], ["Se", "2a", 0.4219, 0, 0.2768], ["Se", "2a", 0.7744, 0, 0.9237], ["Se", "2a", 0.9845, 0, 0.7104], ["Se", "4b", 0.0044, 0.325, 0.7312], ["Se", "4b", 0.1084, 0.1941, 0.1208], ["Se", "4b", 0.2017, 0.3383, 0.5147], ["Se", "4b", 0.3235, 0.1805, 0.926], ["Se", "4b", 0.404, 0.3386, 0.3123]], "relaxed_in": "r²SCAN+rVV10", "before_relaxation": {"source": "a guess, made by putting other elements into another crystal's structure, and relaxing or resizing it with learned potentials", "space_group": "Cm", "cell": {"a": 12.999, "b": 11.786, "c": 9.757, "beta": 116.09}, "sites": [["Ag", "2a", 0, 0, 0], ["Ag", "2a", 0.2047, 0, 0.791], ["Ag", "2a", 0.4142, 0, 0.5422], ["In", "2a", 0.5232, 0, 0.0058], ["Ga", "4b", 0.1065, 0.166, 0.3695], ["Ga", "4b", 0.1983, 0.3328, 0.7719], ["Ga", "4b", 0.3004, 0.1648, 0.1668], ["Ga", "4b", 0.4031, 0.3307, 0.5674], ["Se", "2a", 0.1987, 0, 0.5124], ["Se", "2a", 0.4172, 0, 0.2776], ["Se", "2a", 0.773, 0, 0.9246], ["Se", "2a", 0.9832, 0, 0.7116], ["Se", "4b", 0.0013, 0.3255, 0.7268], ["Se", "4b", 0.106, 0.1932, 0.1261], ["Se", "4b", 0.2005, 0.3358, 0.519], ["Se", "4b", 0.3164, 0.1822, 0.9298], ["Se", "4b", 0.4023, 0.3368, 0.3163]]}}, "notes_on_the_results": {"notes": ["Through its 4 Se, Ag1 shares corners with 1 Ag (Ag–Se–Ag 97°), 3 In and 8 Ga. Through its 4 Se, Ag2 shares an edge with 1 In, and corners with 2 Ag (Ag–Se–Ag 97 to 109°) and 8 Ga. Through its 4 Se, Ag3 shares an edge with 1 In, and corners with 1 Ag (Ag–Se–Ag 109°), 1 In and 8 Ga. Through its 8 Se, In shares edges with 2 Ag and 4 Ga, and corners with 4 Ag and 8 Ga. Through their 4 Se, Ga1 and Ga4 each share corners with 3 Ag, 1 In and 6 Ga (Ga–Se–Ga 104 to 113°). Through their 4 Se, Ga2 and Ga3 each share an edge with 1 In, and corners with 3 Ag, 1 In and 5 Ga (Ga–Se–Ga 106 to 111°).", "No moments survive from a start with parallel spins.", "The band gap is indirect, from the zone-boundary point k = (0.5, 0.5, 0) to Γ. The least direct gap lies at a point near k = (0.22, 0, −0.12). Here k is in the reciprocal axes of the conventional cell."], "on_the_method": {"known_error": "On compounds with a large volume per atom in our tests, it missed measured formation enthalpies by 0.06 eV per atom and volumes by 1.7% on average. Its competing phases and elements may have used any of our builds. Put on one zero, their energies agreed within 0.13 meV per atom in nine of ten, but about one magnetic run in fifty ended in another state."}}, "run_times": {"relaxation_and_ground_state": ["The learned potential PET-MAD, first guess at the structure, which DFT may not use (26 atoms): 25 s on 4 vCPUs (AMD EPYC).", "r²SCAN+rVV10 single point (26 atoms, 18 k-points, spin-polarised): 25 s on 16 vCPUs (AMD EPYC).", "r²SCAN+rVV10 relaxation, 2 runs (26 atoms): 35 s (18 k-points, 7 steps) and 35 s (72 k-points, 2 steps) on 16 vCPUs (AMD EPYC).", "r²SCAN+rVV10 single point with band energies, 5 runs (26 atoms, 18 k-points): from 26 s (bands at 15 k-points) to 49 s (bands at 60 k-points) on 16 vCPUs (AMD EPYC), summing to 3.0 min.", "Together these used 75 vCPU-minutes."]}}